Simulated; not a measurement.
{"material": "amorphous SiO₂/largely crystalline HfO₂ with an oxide layer of 75% La and 25% Dy", "family": "dipole layers between amorphous silica and largely crystalline hafnia", "design": {"dopant": "La", "codopant": "Dy", "share": 25}, "added_cations_1e14_per_cm2": {"Dy": 1.81, "La": 5.44}, "method": "Learned potentials made this structure. NEP89 quenched the two films, and PET-MAD relaxed them, and then, with every mass set to 25 u, melted the middle of the stack at 5000 K, held it at 3200 K for 4.5 ps, cooled it to 1400 K in 9 ps and then to 100 K, and relaxed it. r²SCAN in our DFT code at 500 eV (PAW, Γ point, dipole correction) then relaxed it for up to 12 steps, towards 0.12 eV/Å. Atoms tagged 0 stayed where the potentials put them, and those tagged 2 moved as one body. The undoped stacks' and crystalline oxides' values were calculated beforehand in our DFT code, with the same PAW files. A threshold shift is the vacuum step of a blank, which is the same stack with a layer of HfO₂, less this stack's. The learned potential is poor for open 4f shells, so it melted Y in place of Dy, and only the DFT relaxation tells the two apart. There Dy is trivalent, with its 4f electrons held in the core, so their levels are left out of the gap.", "check_against_measurements": "This method missed its check: for six elements, differences between mean shifts were 0.32 V off, where 0.25 was allowed and predicting no change gives 0.44. That supports a large change's direction, and not its size. The other quantities are unchecked. Measured with Dy alone, in other stacks: about −0.25 V from a 1 nm cap, of which an unknown share reached the interface (Van Elshocht et al., Journal of Vacuum Science and Technology B 27, 209, 2009).", "limits": "There is no silicon channel, gate metal or fixed charge, and the layer was put at the interface by hand. The potentials have no explicit long-range electrostatics. PET-MAD's energies favour large dipoles more than r²SCAN's do, so it probably exaggerates differences between layers. The slab's free faces can set its gap. The melt's height is fixed by an assumed volume for each oxide, which the added thickness mostly repeats.", "note": "This is one small glass. Its step scatters from glass to glass by 0.6 to 1.2 V, depending on the layer, so only the mean of many is a prediction. A state's shares are as our DFT code divides it among the atoms, and another division would give other shares.", "caution": "Some of these results are doubtful; see the notes after them.", "zero_of_the_shifts": "The blank only adds HfO₂ to HfO₂, which should shift nothing, yet its vacuum step lies 0.26 ± 0.05 V from that of the stack with no layer, for an unknown cause. So the zero of these shifts is unsure by about that much, and those from the blank were mostly more negative than the measured ones.", "threshold_shift_of_all_cells_V": {"mean": -0.62, "standard_error": 0.06, "cells": 127, "mean_from_the_stack_with_no_layer": -0.359}, "r2SCAN": {"vacuum_step_hafnia_less_silica_eV": -2.643, "slab_gap_eV": 3.639, "highest_filled_state_shares": {"Si": 0.01, "O": 0.94, "Hf": 0.0, "La": 0.03, "Dy": 0.01}, "lowest_empty_state_shares": {"Si": 0.0, "O": 0.39, "Hf": 0.61, "La": 0.0, "Dy": 0.0}, "threshold_shift_V": 1.099, "largest_force_left_eV_per_angstrom": 0.097, "dopants": {"Dy": {"effective_coordination_number": 4.84, "oxygen_bond_angstrom": 2.251, "share_of_its_oxygens_on_Si": 0.7, "share_of_its_oxygens_on_Hf": 0.3}, "La": {"effective_coordination_number": 6.22, "oxygen_bond_angstrom": 2.506, "share_of_its_oxygens_on_Si": 0.52, "share_of_its_oxygens_on_Hf": 0.44}}, "Si_O_Si_bridges": 41, "oxygens_on_one_Si": 15, "O_O_bonds": 0}, "structure_from_the_learned_potentials": {"cell_angstrom": [10.5, 10.5, 29.0], "elements": "Si O Si Si Si O O O O Si O O Si O O O O O Si O O Si O O Si Si O Si O Si O O O O Si O O Si O Si O O O Si Si O Si Si Si O Si O O O Si O O O O O O O O Si O O O O O Si O O Hf O Hf O O O O O O Hf O O O Hf Hf O Hf O O Hf Hf Hf O O Hf O Hf O O Hf Hf Hf O Hf O O O Hf O O Hf Hf Hf O O O O O O Hf O O Hf O O O O O O O O O O Hf O O Hf Hf O O O O O O La La O O O O La Dy O La La O Dy O O O O La", "tags": "00001001110001000001110011011001110110111000011011000011100110111100100022121212221221212222211121112112212222112212212112211122222111111211111111111111111111111111", "positions_angstrom": [[8.664, 9.329, 6.158], [10.185, 8.838, 6.098], [7.684, 6.596, 6.012], [7.259, 2.282, 8.437], [8.473, 8.075, 11.615], [2.057, 10.131, 6.08], [5.978, 1.662, 7.644], [9.113, 6.466, 11.594], [2.991, 10.406, 13.391], [2.814, 2.394, 9.036], [9.453, 3.037, 5.165], [3.985, 9.291, 7.555], [4.941, 5.082, 6.185], [10.064, 10.103, 9.728], [10.035, 4.465, 7.414], [1.264, 8.725, 8.143], [8.048, 9.364, 7.678], [1.68, 3.224, 8.211], [7.469, 8.053, 8.478], [5.267, 9.181, 14.232], [3.448, 7.451, 9.516], [3.561, 4.841, 15.328], [6.226, 5.941, 5.668], [8.746, 0.332, 5.548], [5.291, 4.43, 9.168], [2.489, 7.858, 10.781], [8.416, 2.32, 7.322], [8.882, 0.427, 10.526], [4.198, 3.223, 9.187], [5.539, 1.998, 6.098], [4.389, 0.881, 5.828], [9.662, 1.334, 11.625], [0.868, 7.626, 10.41], [7.88, 1.326, 9.628], [3.386, 0.126, 6.869], [2.483, 1.905, 10.516], [0.332, 5.012, 9.802], [2.026, 5.938, 6.032], [8.051, 9.875, 11.433], [4.419, 0.09, 14.151], [6.775, 3.7, 9.02], [6.88, 1.986, 5.175], [7.811, 8.13, 5.41], [4.512, 8.522, 8.856], [0.859, 4.606, 8.328], [0.464, 2.843, 13.341], [0.972, 4.404, 13.687], [1.22, 8.806, 6.522], [10.13, 5.268, 11.236], [5.287, 5.292, 10.505], [9.922, 4.499, 5.785], [8.8, 5.603, 5.389], [1.813, 5.718, 7.633], [5.887, 7.891, 8.337], [9.509, 2.645, 12.554], [0.822, 5.326, 12.363], [3.053, 7.515, 12.205], [4.932, 5.23, 7.788], [3.539, 5.602, 5.566], [2.136, 9.549, 10.545], [2.519, 4.483, 14.116], [0.9, 5.006, 5.268], [4.82, 9.552, 10.083], [0.805, 9.095, 9.632], [8.053, 7.961, 9.976], [7.202, 7.827, 12.653], [4.967, 3.49, 5.874], [1.839, 7.519, 5.779], [2.745, 5.34, 16.622], [8.409, 1.913, 5.751], [7.998, 6.759, 7.626], [3.024, 1.074, 8.112], [6.187, 5.165, 22.31], [7.298, 3.416, 22.019], [4.749, 10.199, 19.534], [10.02, 10.413, 21.822], [0.413, 3.727, 17.942], [7.629, 1.666, 23.833], [5.614, 1.619, 20.015], [4.82, 1.663, 23.785], [10.019, 3.408, 21.817], [3.522, 10.413, 23.408], [1.564, 1.753, 16.018], [2.05, 10.412, 22.016], [7.3, 10.418, 22.02], [2.073, 8.81, 17.878], [0.935, 1.662, 22.298], [6.095, 5.076, 20.167], [0.937, 8.663, 22.301], [2.378, 8.664, 23.831], [2.378, 1.665, 23.824], [8.774, 3.413, 23.406], [0.937, 5.162, 22.299], [9.957, 3.525, 19.666], [8.642, 0.434, 18.341], [6.072, 6.566, 17.99], [6.188, 8.667, 22.308], [7.793, 4.722, 16.276], [10.194, 6.998, 19.66], [8.899, 5.493, 19.246], [4.771, 10.416, 21.825], [5.034, 6.876, 19.684], [1.993, 4.954, 18.364], [8.774, 10.415, 23.408], [7.631, 5.164, 23.835], [3.231, 1.785, 16.854], [10.072, 1.664, 23.778], [4.821, 5.164, 23.784], [2.049, 6.913, 22.017], [6.184, 1.666, 22.308], [5.359, 1.02, 13.175], [3.602, 5.38, 19.588], [3.523, 6.912, 23.409], [3.52, 3.413, 23.408], [10.103, 10.342, 19.583], [10.017, 6.912, 21.818], [4.821, 8.662, 23.781], [2.693, 8.674, 16.078], [2.378, 5.163, 23.83], [9.108, 8.411, 18.802], [5.892, 10.356, 17.983], [8.777, 6.913, 23.409], [7.631, 8.669, 23.835], [0.329, 1.677, 20.094], [4.689, 3.548, 19.682], [3.14, 0.229, 18.359], [4.77, 6.913, 21.824], [10.072, 5.161, 23.774], [4.77, 3.413, 21.826], [2.05, 3.415, 22.013], [10.073, 8.658, 23.777], [1.221, 6.924, 18.32], [0.816, 8.755, 20.203], [5.926, 8.644, 20.244], [4.297, 3.406, 15.681], [9.129, 9.205, 16.78], [0.782, 5.103, 20.191], [7.299, 6.916, 22.025], [6.997, 1.55, 18.063], [7.288, 4.921, 18.157], [9.577, 0.043, 15.283], [7.402, 1.845, 16.189], [3.112, 3.096, 18.514], [5.842, 3.412, 18.05], [4.59, 6.014, 14.895], [9.26, 3.93, 11.622], [9.904, 2.504, 15.885], [5.119, 8.076, 16.234], [8.397, 2.385, 13.716], [7.536, 8.519, 15.764], [4.345, 0.626, 15.675], [10.281, 7.962, 15.829], [7.554, 10.158, 13.782], [6.516, 3.434, 14.859], [0.5, 10.036, 17.808], [0.957, 9.257, 14.262], [5.284, 6.466, 12.426], [6.897, 5.132, 13.637], [3.782, 0.445, 11.314], [10.394, 4.786, 14.83], [9.602, 8.572, 12.867], [3.855, 8.279, 18.785], [8.211, 3.048, 18.886], [8.624, 6.414, 14.393]]}, "structure_after_r2SCAN": {"cell_angstrom": [10.5, 10.5, 29.0], "elements": "Si O Si Si Si O O O O Si O O Si O O O O O Si O O Si O O Si Si O Si O Si O O O O Si O O Si O Si O O O Si Si O Si Si Si O Si O O O Si O O O O O O O O Si O O O O O Si O O Hf O Hf O O O O O O Hf O O O Hf Hf O Hf O O Hf Hf Hf O O Hf O Hf O O Hf Hf Hf O Hf O O O Hf O O Hf Hf Hf O O O O O O Hf O O Hf O O O O O O O O O O Hf O O Hf Hf O O O O O O La La O O O O La Dy O La La O Dy O O O O La", "tags": "00001001110001000001110011011001110110111000011011000011100110111100100022121212221221212222211121112112212222112212212112211122222111111211111111111111111111111111", "positions_angstrom": [[8.664, 9.329, 6.158], [10.185, 8.838, 6.098], [7.684, 6.596, 6.012], [7.259, 2.282, 8.437], [8.456, 7.932, 11.53], [2.057, 10.131, 6.08], [5.978, 1.662, 7.644], [8.979, 6.29, 11.489], [3.03, 10.345, 13.252], [2.8, 2.398, 9.022], [9.453, 3.037, 5.165], [3.985, 9.291, 7.555], [4.941, 5.082, 6.185], [9.969, 10.002, 9.608], [10.035, 4.465, 7.414], [1.264, 8.725, 8.143], [8.048, 9.364, 7.678], [1.68, 3.224, 8.211], [7.469, 8.053, 8.478], [5.271, 9.055, 13.999], [3.461, 7.453, 9.56], [3.532, 4.614, 15.118], [6.226, 5.941, 5.668], [8.746, 0.332, 5.548], [5.28, 4.4, 9.143], [2.422, 7.844, 10.756], [8.416, 2.32, 7.322], [8.819, 0.323, 10.436], [4.209, 3.176, 9.182], [5.539, 1.998, 6.098], [4.389, 0.881, 5.828], [9.734, 1.176, 11.464], [0.827, 7.578, 10.348], [7.834, 1.301, 9.613], [3.386, 0.126, 6.869], [2.412, 1.939, 10.496], [0.379, 4.978, 9.816], [2.026, 5.938, 6.032], [7.956, 9.808, 11.343], [4.45, -0.028, 14.02], [6.775, 3.698, 9.025], [6.88, 1.986, 5.175], [7.811, 8.13, 5.41], [4.512, 8.522, 8.856], [0.859, 4.606, 8.328], [0.448, 2.698, 13.164], [0.905, 4.224, 13.624], [1.22, 8.806, 6.522], [10.05, 5.147, 11.177], [5.219, 5.263, 10.476], [9.922, 4.499, 5.785], [8.8, 5.603, 5.389], [1.813, 5.718, 7.633], [5.887, 7.891, 8.337], [9.52, 2.475, 12.369], [0.61, 5.275, 12.42], [2.847, 7.51, 12.238], [4.932, 5.23, 7.788], [3.539, 5.602, 5.566], [2.057, 9.536, 10.552], [2.479, 4.336, 13.899], [0.9, 5.006, 5.268], [4.798, 9.559, 10.076], [0.748, 9.057, 9.605], [8.101, 7.898, 9.924], [7.199, 7.685, 12.57], [4.967, 3.49, 5.874], [1.839, 7.519, 5.779], [2.71, 5.048, 16.429], [8.409, 1.913, 5.751], [7.998, 6.759, 7.626], [3.024, 1.074, 8.112], [5.998, 4.741, 21.987], [7.11, 2.991, 21.696], [4.607, 9.788, 19.228], [9.831, 9.988, 21.499], [0.319, 3.316, 17.672], [7.441, 1.242, 23.51], [5.465, 1.193, 19.711], [4.632, 1.238, 23.462], [9.83, 2.984, 21.495], [3.334, 9.988, 23.086], [1.475, 1.448, 15.744], [1.862, 9.987, 21.694], [7.112, 9.993, 21.697], [1.958, 8.393, 17.521], [0.747, 1.238, 21.976], [5.952, 4.651, 19.848], [0.748, 8.238, 21.978], [2.19, 8.239, 23.508], [2.189, 1.241, 23.502], [8.586, 2.988, 23.084], [0.748, 4.737, 21.977], [9.799, 3.118, 19.335], [8.524, 0.041, 18.001], [5.94, 6.15, 17.668], [5.999, 8.242, 21.985], [7.682, 4.26, 15.955], [10.023, 6.597, 19.331], [8.74, 5.068, 18.905], [4.582, 9.991, 21.502], [4.89, 6.454, 19.346], [1.862, 4.59, 18.1], [8.586, 9.99, 23.085], [7.443, 4.739, 23.513], [3.105, 1.482, 16.614], [9.884, 1.239, 23.455], [4.633, 4.74, 23.461], [1.86, 6.488, 21.695], [5.996, 1.241, 21.986], [5.386, 1.04, 13.182], [3.458, 4.973, 19.329], [3.335, 6.487, 23.087], [3.332, 2.988, 23.086], [9.954, 9.938, 19.27], [9.829, 6.487, 21.495], [4.632, 8.238, 23.458], [2.689, 8.378, 15.769], [2.189, 4.738, 23.507], [8.985, 8.024, 18.467], [5.802, 9.871, 17.704], [8.588, 6.489, 23.086], [7.442, 8.245, 23.512], [0.168, 1.272, 19.799], [4.563, 3.132, 19.378], [3.033, -0.161, 18.064], [4.581, 6.489, 21.502], [9.884, 4.736, 23.452], [4.581, 2.988, 21.503], [1.861, 2.99, 21.69], [9.884, 8.234, 23.454], [1.061, 6.531, 18.019], [0.637, 8.33, 19.912], [5.764, 8.211, 19.938], [4.232, 3.156, 15.397], [9.154, 8.854, 16.454], [0.613, 4.702, 19.885], [7.11, 6.492, 21.702], [6.856, 1.108, 17.666], [7.136, 4.483, 17.802], [9.533, -0.247, 15.052], [7.233, 1.367, 15.798], [2.955, 2.724, 18.266], [5.698, 2.958, 17.742], [4.514, 5.837, 14.718], [9.223, 3.765, 11.458], [9.779, 2.183, 15.673], [5.128, 7.883, 16.034], [8.376, 2.189, 13.488], [7.54, 8.131, 15.516], [4.362, 0.366, 15.579], [10.36, 7.648, 15.54], [7.567, 10.006, 13.659], [6.373, 3.019, 14.423], [0.429, 9.671, 17.551], [1.09, 8.84, 13.868], [5.211, 6.41, 12.36], [6.759, 4.884, 13.405], [3.727, 0.481, 11.23], [10.375, 4.494, 14.83], [9.645, 8.45, 12.6], [3.716, 7.867, 18.453], [8.114, 2.614, 18.438], [8.529, 6.051, 14.206]]}, "notes_on_the_results": {"known_limit": "Where our DFT code holds a lanthanide's 4f shell in the core, it uses pslibrary's PAW files with an added f projector. That projector was set by agreement with VASP, so a repeat in VASP isn't wholly independent. "}, "run_times": ["melt and quench of 2 cells with the learned potential PET-MAD, 64 runs (164 atoms): 2,838 to 6,521 s each on 4 vCPUs (AMD EPYC, Intel Xeon).", "r²SCAN relaxation in our DFT code, 127 runs (164 atoms): 148 to 838 s each on 16 vCPUs (AMD EPYC, Intel Xeon).", "HSE06 single point in our DFT code, 4 runs (164 atoms): 502 to 893 s each on 16 vCPUs (AMD EPYC, Intel Xeon)."]}